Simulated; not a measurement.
{"step": "AlH(CH3)2* → AlH(CH3)* + CH3*", "covered_by": "CH3CH(CH3)O*, 5 in the cell, or 3.7 a nm²", "face": "γ-TiAl(110)", "about": "Part of a network of reactions for the thermal atomic layer deposition of TiAl on itself. The slab was cut from the crystal at rev-vdW-DF2's lattice (a = 2.808, c = 4.064 Å), and is 8.4 Å thick, with its lowest 57% of atoms held and Al outermost. Its indices are those of the usual four-atom cell, whose a is √2 times that one. In rev-vdW-DF2 it had the lowest surface energy, by only 1 to 3%, of 8 endings of 5 low-index faces that aren't polar, each in its smallest cell, at chemical potentials midway between those of the film's equilibria with its two neighbouring solids. In rev-vdW-DF2's tests of this slab with Cl, CO and an adatom, a finer k-mesh than the energies' moved an energy of adsorption by up to 0.02 eV (1.3%), a wider cell (where the site was the same) by 0.02 eV (1.4%), and more held layers by 0.09 eV (6.0%), where the percentages are of those energies' mean size. The film is taken to be this form of the crystal, though it may grow in another, or be amorphous. The clean slab has no moment in rev-vdW-DF2, but r²SCAN+rVV10 has a magnetic state that is 5 meV an atom lower, which isn't used.", "method": "Plane-wave PAW DFT in our DFT code. rev-vdW-DF2 made the structures and vibrations, from starts that learned potentials proposed, and r²SCAN+rVV10, optB88-vdW and RPBE are single points on those structures. optB88-vdW is close kin to rev-vdW-DF2, so their agreement shows little. RPBE has no dispersion, so it binds large fragments too weakly, to the slab and to each other. A star marks what is adsorbed. Energies are electronic, with no zero-point energy unless they say so. PET-MAD ran with D3 dispersion. The slab is Al48Ti36, with its lowest 48 atoms held, in a cell of 1.37 nm² by 27.5 Å, with a dipole correction. Its k-mesh is 2×2 shifted for structures and 3×3 for energies, which are extrapolated from a Gaussian smearing of 0.2 eV. Each energy had a search for lower electronic states. rev-vdW-DF2's also tested for a magnet, and the other methods have spin only where it found one. In a bond or a structure the slab's atoms are marked (s) and the layer's (l), and z is from the slab's highest atom under the layer alone. Atoms count as bonded within 1.22 times the sum of their covalent radii plus 0.1 Å, and hollows of different stacking aren't told apart. Wavenumbers are with the slab held still, so by the reduced mass the stretch of a bond to one of its atoms is too low, by up to about half where that atom is much the lighter. The layer is held still too, so the stretch of a heavy atom's bond to one of its light atoms can be several times too low. The layer's copies are spectators, and whatever the equation names is added to them. Every structure has that same count, which stay whole on the slab but are arranged anew, and its energy is taken against the layer alone, as its own search arranged it, which needn't be the lowest way. What is added can squeeze the spectators into the rest of a small cell, which can cost more than on a wide face at this coverage. Only a metal atom that is added, bare or in a complex, may bond to spectators, and not if one of its ligands is their like. Any other bond to one counts as another species, and so as another step. Whether such a layer would form, or last at a process's temperature, isn't tested here. Each reactant and product is at its lowest found, in a cell of its own with the whole layer. But AlH(CH3)2* was sought by landing the free molecule, so a lower form may lie behind a barrier. A path may pass through such a form, and the values still count from the given one.", "the_layer_alone_in_rev-vdW-DF2": {"copies_by_their_bonds": {"O to 2 Al": 5}}, "search": "The learned potential PET-MAD began 18 scans and 40 guesses with the bonds half made, tried tops in 96 further arrangements of the spectators, and refined the lowest. DFT tried 4 of its lowest paths, and a lower one may exist. Moves between sites, of the spectators too, are taken to be faster than the step.", "known_errors": ["Against 15 barriers of small molecules on Ru, Rh, Ir and NiAl, derived from measurements (three are those of functionals that match molecular beams, one of them RPBE), the mean absolute error was 0.41 eV (46% of the mean size) in rev-vdW-DF2, 0.50 (55%) in r²SCAN+rVV10, 0.35 (39%) in optB88-vdW and 0.16 (18%) in RPBE. On average rev-vdW-DF2 put the 7 from the gas 0.56 eV (77%) too low, the 5 splittings on the surface 0.29 eV (31%) too low and the 3 recombinations 0.28 eV (22%) too high. In rev-vdW-DF2, 29 differences between them of over 0.2 eV (0.87 on average) were 58% off, and 86% had the right sign. So rev-vdW-DF2 missed our pass mark (0.2 eV and 25%, with differences under 50% off and 85% right in sign). RPBE met it. Trends between faces are barely tested. No measured case had a halogen, a precursor or a large ligand, or was on Mo or a silicide.", "In all 26 whole reactions that were checked against tabulated enthalpies (of metal halides, carbonyls and RuO₄), all four methods put the way from the gaseous precursor to the film too far uphill, by a mean 1.6 to 1.9 eV a molecule (47% to 57% of the mean size). Their spread doesn't show this error, and how it's shared among the steps is unknown.", "That check is of clean faces. Among spectators only two values were checked, water's binding among O on Ru and CO's barrier to burning among O on Rh (with 0.44 of a layer, against the measured 0.5), and the mean absolute error was 0.18 eV (20% of the mean size) in rev-vdW-DF2, 0.33 (37%) in r²SCAN+rVV10, 0.18 (21%) in optB88-vdW and 0.27 (30%) in RPBE. These are too few for a pass.", "A lower arrangement may exist. A fragment that is no step's reactant has seldom had such a start.", "Of 161 random states and tops on covered faces, a search twice as long from another seed found one lower by over 0.1 eV for 29 (18%), by 1.12 eV at most, and only a higher one for 25. It found one for 1 of the 2 that had none.", "In 14 random cases with no spin in the narrower cells, VASP's r²SCAN+rVV10 gave the saddles' heights over their two ends within 0.008 eV of this program's on average (1.0% of their mean size), and 0.04 eV at worst."], "outcome": "On the lowest proposed path DFT found no saddle, and its start relaxed straight to the products. The top is no stationary point: DFT relaxed it with its reacting coordinates held where PET-MAD's path was highest, and with springs on any other bond within the adsorbate that was about to part.", "top_above_the_reactants_eV": {"covered": {"r²SCAN+rVV10": 0.83, "optB88-vdW": 0.96, "RPBE": 1.02}}, "top_above_the_free_molecule_eV": {"covered": {"r²SCAN+rVV10": -0.79, "optB88-vdW": -0.62, "RPBE": 0.79, "signs": "differ, but only by RPBE's"}}, "top_above_the_products_eV": {"covered": {"r²SCAN+rVV10": 1.5, "optB88-vdW": 1.47, "RPBE": 1.43}}, "reaction_energy_eV": {"covered": {"rev-vdW-DF2": -0.64, "r²SCAN+rVV10": -0.67, "optB88-vdW": -0.51, "RPBE": -0.41, "range": "0.26 eV, 47% of their mean size (0.16 eV without RPBE)", "signs": "agree"}, "clean": {"rev-vdW-DF2": 0.09, "r²SCAN+rVV10": 0.14, "optB88-vdW": 0.01, "RPBE": -0.15}}, "rates": {"about": "By transition-state theory, at kT/h over the highest in free energy of the top and the two sides, with no tunnelling, diffusion or count of equivalent paths. Where two fragments meet, a constant is per site, and is to be multiplied by both coverages. The adsorbate's atoms vibrate harmonically on a rigid slab, with imaginary modes and those under 50 cm⁻¹ raised to that, which understates the entropy of what is loosely bound. They leave out the layer's own vibrations and the entropy of its arrangements.", "°C": [200, 300, 400], "forward": {"rev-vdW-DF2_zero_point_change_to_the_top_eV": -0.07, "rev-vdW-DF2_prefactor_over_the_top_at_300_°C_per_s": "1.7e+12", "log10_rate_constant_per_s": {"rev-vdW-DF2": [4.4, 5.8, 6.8], "r²SCAN+rVV10": [4.2, 5.6, 6.6], "optB88-vdW": [2.7, 4.4, 5.6], "RPBE": [2.1, 3.9, 5.2], "range": [2.3, 1.9, 1.6], "range_without_RPBE": [1.7, 1.4, 1.2]}}, "backward": {"rev-vdW-DF2_zero_point_change_to_the_top_eV": -0.02, "rev-vdW-DF2_prefactor_over_the_top_at_300_°C_per_s": "3.0e+12", "log10_rate_constant_per_s": {"rev-vdW-DF2": [-2.7, -0.1, 1.8], "r²SCAN+rVV10": [-3.3, -0.6, 1.4], "optB88-vdW": [-3.0, -0.3, 1.6], "RPBE": [-2.6, 0.1, 1.9], "range": [0.7, 0.7, 0.5], "range_without_RPBE": [0.6, 0.5, 0.4]}}, "from_the_gas": {"about": "Of an ideal gas that is trapped at every collision, and then either leaves or takes this step, on 15 sites a nm². It assumes a free way to where the path begins, which may be a ready hole in the layer, so the real chance may be orders of magnitude lower.", "collisions_per_site_and_s_at_10_Pa": [11000.0, 9600.0, 8900.0], "log10_chance_per_collision_if_the_way_in_is_free": {"rev-vdW-DF2": [-0.5, -1.3, -1.9], "r²SCAN+rVV10": [0.0, -0.1, -0.6], "optB88-vdW": [-0.3, -1.1, -1.8], "RPBE": [-15.0, -13.4, -12.3], "range": [15.0, 13.3, 11.7], "range_without_RPBE": [0.5, 1.2, 1.3]}}}, "in_rev-vdW-DF2": {"apart": {"AlH(CH3)2*": "Al to 1 Al; H to 1 Al; Al to a spectator's O", "AlH(CH3)*": "Al to 2 Al and 2 Ti; H to 1 Ti; Al to a spectator's O", "CH3*": "C to 1 Al"}, "along_the_path": {"top": {"eV_against_the_top_on_the_structures_mesh": 0.0, "parting_Al1–C2_Å": 3.64, "bonded": "Al to 2 Al and 2 Ti; C to 1 Al; H to 1 Ti"}, "after": {"eV_against_the_top_on_the_structures_mesh": -0.8, "parting_Al1–C2_Å": 3.01, "bonded": "Al to 3 Al and 2 Ti; C to 1 Al; H to 1 Al and 2 Ti"}}, "at_the_top": {"bonds_to_the_slab_Å": {"Al1–Al(s)": [2.59, 2.62], "Al1–Ti(s)": [2.71, 2.79], "C2–Al(s)": [2.04], "H10–Ti(s)": [1.86]}, "own_bonds_Å": {"Al1–C6": 1.99, "Al1–H10": 1.89}, "bader_charge_e": "not given, as its basins were doubtful", "work_function_eV": {"the_layer_alone": 2.9, "with_it": 3.22}, "wavenumbers_cm-1": "90 112 128 154 175 194 221 247 320 360 435 548 601 603 631 638 758 1133 1163 1286 1372 1383 1397 1403 2873 2932 2938 3002 3022 3029", "to_the_nearest_spectators_Å": ["H8–H(l) 2.00", "H5–O(l) 2.44", "H3–O(l) 2.55"], "structure_Å": "Al1 0.00 0.00 1.15; C2 3.63 -0.19 1.45; H3 4.37 -1.00 1.36; H4 2.97 -0.48 2.30; H5 4.16 0.73 1.71; C6 0.18 -0.16 3.12; H7 0.62 -1.14 3.36; H8 0.85 0.60 3.54; H9 -0.78 -0.09 3.65; H10 -0.06 1.83 0.68; Ti(s) 0.11 -1.31 -1.32; Ti(s) 0.08 1.46 -1.14; Al(s) 2.31 0.06 -0.09; Al(s) -2.28 0.02 -0.09; H(l) 1.66 2.35 3.01; O(l) 6.44 1.50 1.28; O(l) 6.27 -2.55 2.08"}}, "notes": ["AlH(CH3)2* is bound differently on the clean face (Al to 2 Al and 2 Ti; C to 1 Al; H to 1 Al and 1 Ti), so the two faces' values are of unlike states.", "The clean face's top is no saddle.", "Past the top further bonds part, to give Al(CH3)* + CH3* + H*, so the path doesn't end at the equation's products."], "doubts": ["The barrier to getting through the layer from the gas has no estimate here, and may be what limits this step.", "Some of these results are doubtful; see the notes after them."], "notes_on_the_results": {"doubts": ["In rev-vdW-DF2 2 of 7 starts of AlH(CH3)2* didn't stay as they were. The lowest of those became Al(CH3)* + CH3* + H*, 0.03 eV above the given state, which may be short-lived."]}, "run_times": ["a search for a fragment's layers with the learned potential PET-MAD (216 atoms): 9,014 s on 16 vCPUs (AMD EPYC).", "anneals by molecular dynamics, and relaxations with a learned potential, and not DFT (139 atoms): 135 s on one shared H100.", "relaxations with a learned potential, and not DFT (139 atoms): 2 s on one shared H100.", "rev-vdW-DF2 relaxation of a slab in our DFT code, 5 runs (139 atoms): 181 to 315 s each on 16 vCPUs (AMD EPYC).", "rev-vdW-DF2 single point on a slab in our DFT code, with a search for lower electronic states, 3 runs (139 to 149 atoms): 36 to 886 s each on 16 vCPUs (AMD EPYC, Intel Xeon).", "a search for a fragment's poses with the learned potential PET-MAD (94 atoms): 965 s on 16 vCPUs (AMD EPYC).", "a search for a step's saddles with the learned potential PET-MAD, 2 runs (94 to 149 atoms): 2,974 to 6,256 s each on 16 vCPUs (Intel Xeon).", "a search for a fragment's poses among spectators with the learned potential PET-MAD (149 atoms): 1,704 s on 16 vCPUs (AMD EPYC).", "rev-vdW-DF2 search for a saddle and its ends in our DFT code, with the learned potential PET-MAD choosing the steps (149 atoms): 2,311 s on 16 vCPUs (AMD EPYC).", "r²SCAN+rVV10 single point on a slab in our DFT code, with a search for lower electronic states, 2 runs (139 to 149 atoms): 170 to 290 s each on 16 vCPUs (AMD EPYC).", "optB88-vdW single point on a slab in our DFT code, with a search for lower electronic states, 2 runs (139 to 149 atoms): 55 to 89 s each on 16 vCPUs (AMD EPYC).", "RPBE single point on a slab in our DFT code, with a search for lower electronic states, 2 runs (139 to 149 atoms): 57 to 66 s each on 16 vCPUs (AMD EPYC).", "rev-vdW-DF2 force constants of an adsorbate by finite differences in our DFT code, 2 runs (149 atoms): 490 to 790 s each on 16 vCPUs (AMD EPYC, Intel Xeon)."]}